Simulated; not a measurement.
{"guest": "Sn", "face": "NbSi₂(10-12)", "about": "Sn in place of Nb, from the face inwards. That bears on whether it gathers at the face of a growing film of NbSi2, or is buried in it. The face was cut from the crystal with a = 4.81, c = 6.61 Å, with Si outermost.", "method": "Plane-wave PAW DFT in VASP 6.6.1, with its usual datasets at 450 eV. rev-vdW-DF2 made the structures, from the proposals of the learned potential PET-MAD. RPBE, BEEF-vdW and r²SCAN+rVV10 are single points on those, with all lengths scaled to each one's own lattice. The face is an ideal one, in a small cell with no other defect, and energies are electronic unless they say otherwise. The slab is Nb24Si52, 10.2 Å thick with its lowest 24 atoms held, in a cell of 1.02 nm² by 23.9 Å. Its k-mesh is 2×2 shifted for structures and 4×3 shifted for energies, which are extrapolated from a Gaussian smearing of 0.2 eV, and have a dipole correction. The slab's runs have no spin, and each state was tested for a magnet from one start in rev-vdW-DF2. As the clean slab relaxed, an atom moved by 0.39 Å from the ideal cut. Against rev-vdW-DF2's, lengths are +0.5% in RPBE, +0.0% in BEEF-vdW, -0.4% in r²SCAN+rVV10. The guest is counted from solid α-Sn, and the atom that it replaces from solid Nb, which needn't be in equilibrium with this compound.", "search": "One Nb atom was replaced in each of 4 of its planes. At each site, PET-MAD relaxed 32 starts up to 1.5 Å off the site, and DFT the lowest one or two that stayed within 2.4 Å of it and left the other atoms on theirs. Any structure in which whole planes of the film had slid was set aside, even if lower, since these values are for the unfaulted film. The guest may be lower between the atoms, on top of the face, or where a neighbour has filled the site, none of which is sought here, and nor is any barrier.", "known_errors": ["Our check against measurements, mostly quoted ones, had only lone atoms in pure metals, with no halogen and only two on a lattice site. It added the interstitials' zero-point energies. For the deepest H's energy against the enthalpy of solution in the bulk, in 14 cases (H), rev-vdW-DF2 was off by a mean 0.11 eV (24% of their mean size), and by 21% in the changes between them, which met our mark. The first figure is 42% in RPBE, 52% in BEEF-vdW and 23% in r²SCAN+rVV10. For the face's state against the deepest, beside the enthalpy of segregation, in 15 cases (C, S, Si and H), rev-vdW-DF2 was off by a mean 0.29 eV (23% of their mean size), and by 56% in the changes between them, which missed our mark. The first figure is 25% in RPBE, 25% in BEEF-vdW and 30% in r²SCAN+rVV10. Those on a lattice site were off by 0.70 eV (50%) and 0.75 eV (79%), against measurements that we had marked beforehand as weak.", "In random samples, the differences between a case's states and tops moved by a mean 0.01 eV (1% of their mean size) and at most 0.10 eV, in 174 cases, with two more k-points each way in rev-vdW-DF2. Lone atoms' formation energies then moved by a mean 0.01 eV (1% of their mean size) and at most 0.14 eV, in 171 cases. The Bader charges' grid wasn't tested.", "Our DFT code, a second code with its own datasets, differed on the energies between states and tops by a mean 0.02 eV (1% of their mean size) and at most 0.14 eV, in 122 cases, and in r²SCAN+rVV10 by a mean 0.02 eV (1% of their mean size) and at most 0.15 eV, in 122 cases. It didn't repeat the formation energies.", "On lattice sites, a larger slab moved those differences in rev-vdW-DF2 by a mean 0.11 eV (13% of their mean size) and at most 0.53 eV, in 18 cases, and the formation energies by a mean 0.09 eV (5% of their mean size) and at most 0.59 eV, in 20 cases.", "Between the atoms, a larger slab moved those differences in rev-vdW-DF2 by a mean 0.08 eV (4% of their mean size) and at most 0.37 eV, in 9 cases, and the formation energies by a mean 0.05 eV (4% of their mean size) and at most 0.20 eV, in 9 cases.", "With three times the starts, on the same potential, 1 of 119 states and 1 of 15 tops were new or over 0.05 eV lower."], "sites": [{"site_under_the_outermost_atoms_Å": 0.7, "the_guest_lies": "beside or over the vacancy, rather than in it", "formation_energy_eV": {"rev-vdW-DF2": 1.43, "RPBE": 1.55, "BEEF-vdW": 1.45, "r²SCAN+rVV10": 1.66, "range": "0.23 eV, 15% of their mean size", "signs": "agree"}, "energy_over_that_at_4.1_Å_eV": {"rev-vdW-DF2": -3.08, "RPBE": -3.05, "BEEF-vdW": -3.27, "r²SCAN+rVV10": -3.25, "range": "0.22 eV, 7% of their mean size", "signs": "agree"}, "in_rev-vdW-DF2": {"move_off_the_site_Å": 1.27, "height_over_the_clean_face's_outermost_atoms_Å": 0.32, "nearest_neighbours_Å": {"Si": [2.95, 2.96, 2.96, 3.17, 3.19, 3.5], "Nb": [3.08]}, "bader_charge_e": 0.32, "largest_move_of_a_film_atom_Å": 1.19, "it_and_its_neighbours_Å": "Sn 0.00 0.00 0.32; Si 2.87 -0.57 -0.02; Si -2.59 -1.43 0.24; Si -1.86 1.43 -1.50; Nb -0.64 -2.60 -1.20; Si -0.55 -0.39 -2.78; Si 1.69 -1.41 -2.00; Si 1.69 2.99 -0.36"}}, {"site_under_the_outermost_atoms_Å": 1.2, "the_guest_lies": "beside or over the vacancy, rather than in it", "formation_energy_eV": {"rev-vdW-DF2": 1.55, "RPBE": 1.78, "BEEF-vdW": 1.72, "r²SCAN+rVV10": 1.96, "range": "0.41 eV, 23% of their mean size", "signs": "agree"}, "energy_over_that_at_4.1_Å_eV": {"rev-vdW-DF2": -2.96, "RPBE": -2.82, "BEEF-vdW": -3.01, "r²SCAN+rVV10": -2.95, "range": "0.19 eV, 6% of their mean size", "signs": "agree"}, "in_rev-vdW-DF2": {"move_off_the_site_Å": 1.17, "height_over_the_clean_face's_outermost_atoms_Å": -0.11, "nearest_neighbours_Å": {"Si": [2.82, 3.02, 3.09, 3.11, 3.21, 3.23], "Nb": [3.21, 3.29]}, "bader_charge_e": 0.27, "largest_move_of_a_film_atom_Å": 0.99, "it_and_its_neighbours_Å": "Sn 0.00 0.00 -0.11; Si -2.69 -0.80 -0.34; Si 2.05 1.26 -1.94; Si -1.63 2.62 0.12; Si 2.78 -1.39 -0.12; Nb 0.80 -2.78 -1.50; Si -1.55 -1.63 -2.41; Si 0.71 -0.60 -3.21; Nb 0.80 3.13 -0.72"}}, {"site_under_the_outermost_atoms_Å": 3.3, "the_guest_lies": "in the site", "formation_energy_eV": {"rev-vdW-DF2": 4.09, "RPBE": 4.19, "BEEF-vdW": 4.26, "r²SCAN+rVV10": 4.47, "range": "0.38 eV, 9% of their mean size", "signs": "agree"}, "energy_over_that_at_4.1_Å_eV": {"rev-vdW-DF2": -0.42, "RPBE": -0.41, "BEEF-vdW": -0.46, "r²SCAN+rVV10": -0.44, "range": "0.05 eV, 12% of their mean size", "signs": "agree"}, "in_rev-vdW-DF2": {"move_off_the_site_Å": 0.44, "height_over_the_clean_face's_outermost_atoms_Å": -2.86, "nearest_neighbours_Å": {"Si": [2.76, 2.79, 2.86, 2.87, 2.9, 2.92, 2.94, 2.97, 3.17, 3.21, 3.25], "Nb": [3.07, 3.15, 3.17]}, "bader_charge_e": 0.29, "largest_move_of_a_film_atom_Å": 0.95, "it_and_its_neighbours_Å": "Sn 0.00 0.00 -2.86; Si 0.05 2.71 -2.32; Si 0.12 -2.24 -1.20; Si 2.61 -1.03 -2.30; Si 1.30 -1.86 -4.62; Si -2.60 -1.10 -2.22; Si -1.04 -0.75 -5.49; Si -2.33 1.27 -4.13; Si 0.07 1.29 -0.19; Nb -2.34 1.48 -1.54; Nb 2.46 1.47 -1.55; Si 0.12 2.28 -5.06; Nb -1.08 -2.87 -3.69; Si 2.66 1.25 -4.16; Si -1.48 -0.69 -0.05"}}, {"site_under_the_outermost_atoms_Å": 4.1, "the_guest_lies": "in the site", "formation_energy_eV": {"rev-vdW-DF2": 4.51, "RPBE": 4.6, "BEEF-vdW": 4.72, "r²SCAN+rVV10": 4.91, "range": "0.40 eV, 9% of their mean size", "signs": "agree"}, "in_rev-vdW-DF2": {"move_off_the_site_Å": 0.08, "height_over_the_clean_face's_outermost_atoms_Å": -4.07, "nearest_neighbours_Å": {"Si": [2.75, 2.78, 2.81, 2.84, 2.88, 2.93, 2.97, 2.99, 3.04, 3.07], "Nb": [3.01, 3.24, 3.3, 3.33]}, "bader_charge_e": 0.25, "largest_move_of_a_film_atom_Å": 0.32, "it_and_its_neighbours_Å": "Sn 0.00 0.00 -4.07; Si -0.05 -2.57 -5.04; Si 1.17 2.16 -2.76; Si 0.07 -0.30 -6.86; Si -1.25 0.94 -1.70; Si 2.46 1.15 -5.04; Si 0.00 2.30 -5.89; Si -2.61 -1.15 -3.23; Si 2.60 -1.17 -3.17; Nb 1.13 -0.15 -1.28; Si -2.62 1.22 -5.02; Si 0.00 -2.32 -2.05; Nb -2.39 -1.34 -5.81; Nb 2.39 -1.39 -5.86; Nb -1.22 3.07 -3.69"}}], "doubts": ["Some of these results are doubtful; see the notes after them."], "notes_on_the_results": {"doubts": ["The state at 3.3 Å isn't the lowest that was found. A structure with one of the film's atoms moved by over 1.5 Å lies 0.05 eV lower, in rev-vdW-DF2 on the structures' mesh, and such structures weren't sought for themselves."]}, "run_times": ["rev-vdW-DF2 single points on a crystal at several volumes in VASP, 3 runs (1 to 9 atoms): 382 to 774 s each on 16 vCPUs (AMD EPYC).", "RPBE single points on a crystal at several volumes in VASP, 3 runs (1 to 9 atoms): 25 to 153 s each on 16 vCPUs (AMD EPYC, Intel Xeon).", "BEEF-vdW single points on a crystal at several volumes in VASP, 3 runs (1 to 9 atoms): 380 to 795 s each on 16 vCPUs (AMD EPYC, Intel Xeon).", "r²SCAN+rVV10 single points on a crystal at several volumes in VASP, 3 runs (1 to 9 atoms): 96 to 637 s each on 16 vCPUs (AMD EPYC).", "a search with the learned potential PET-MAD, 5 runs (76 atoms): 61 to 150 s each on 16 vCPUs (AMD EPYC, Intel Xeon).", "rev-vdW-DF2 relaxation of a slab in VASP, with the learned potential PET-MAD choosing the steps, 10 runs (76 atoms): 788 to 1,883 s each on 16 vCPUs (AMD EPYC, Intel Xeon).", "rev-vdW-DF2 single point on a slab in VASP, with Bader's charges by critic2, 5 runs (76 atoms): 550 to 914 s each on 16 vCPUs (AMD EPYC, Intel Xeon).", "RPBE, BEEF-vdW and r²SCAN+rVV10 single points on a slab in VASP, 5 runs (76 atoms): 3,208 to 5,394 s each on 16 vCPUs (AMD EPYC).", "rev-vdW-DF2 test for spin in VASP, 5 runs (76 atoms): 903 to 1,375 s each on 16 vCPUs (AMD EPYC, Intel Xeon)."]}